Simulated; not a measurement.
{"formula": "Zr6Pd7Ga16", "space_group": "Fm-3m", "property": "optical response and colour of a metal", "method": {"name": "r²SCAN", "program": "dft", "known_error": "In our tests on 21 metals, its reflectance near 633 nm missed the measured one by 4 percentage points in the median, but by 19 to 28 in copper, TiN and AuAl₂, and in an earlier test by 38 in VN."}, "notes": ["The spectrum is that of independent particles, without local fields or spin–orbit coupling. The free electrons' damping isn't calculated, but taken as 0.1 eV. The transitions between bands are smeared by 0.1 eV, and their lifetimes, which would smooth peaks and dips, are left out.", "A reflectance is a flat surface's at normal incidence, and the colour is that of its mirror reflection in daylight. They and ε are means over polarisations. The film is free-standing and has that mean ε, and the sunlight is AM1.5G. The sphere is far smaller than the wavelength, and a value for a range is a mean over photon energy.", "The lowest plasmon is taken as the first energy at which ε₁ rises through zero with an ε₂ under 2, or under 5 if that zero is sharp. The strongest peak of energy loss can lie far higher. Over 8 eV ε₁ often grazes zero, so the plasmon can be many eV wide, and another zero could have counted. Its energy hasn't been tested against measurement."], "structure": {"cell": {"a": 12.408}, "sites": [["Zr", "24e", 0.305, 0, 0], ["Pd", "4a", 0, 0, 0], ["Pd", "24d", 0, 0.25, 0.25], ["Ga", "32f", 0.1227, 0.1227, 0.1227], ["Ga", "32f", 0.3413, 0.3413, 0.3413]], "relaxed_in": "r²SCAN", "starting_structure": "a calculated one from the Materials Project"}, "values": {"unscreened_plasma_energy_of_free_electrons_eV": 2.76, "lowest_plasmon_eV": 15.69, "interband_onset_eV": null, "reflectance_percent": {"450 nm": 54, "550 nm": 57, "633 nm": 55, "650 nm": 55}, "permittivity_at_633_nm": {"ε1": 3.7, "ε2": 25}, "interband_ε2": {"0.5 eV": 31, "0.75 eV": 27, "1 eV": 35, "1.25 eV": 39, "1.5 eV": 31, "2 eV": 25, "3 eV": 16, "5 eV": 11}, "colour_CIELAB": {"L*": 80, "a*": -2, "b*": 3, "C*": 3}, "sunlight_absorbed_by_an_opaque_piece_percent": 43, "daylight_through_a_10_nm_film_percent": 18, "absorption_of_a_small_sphere_in_water_um2_per_um3": {"400 to 700 nm": 13, "700 to 1350 nm": 3.7}, "mean_interband_ε2_from_800_to_2500_nm": 33}, "ground_state": {"method": "r²SCAN", "program": "dft", "energy_above_hull_meV_per_atom": 50, "magnetic_order": "none"}, "notes_on_the_results": {"notes": ["The mean ε₁ first rises through zero at 0.54 eV, but with an ε₂ of 35 that is too damped to count as a plasmon. The lowest zero that is sharp, or has little loss, is the plasmon at 15.69 eV.", "Up to 8 eV, the mean ε₂ of the transitions between bands has a local peak of 39 at 1.2 eV. It is already over 1 at 0.3 eV, the lowest energy that is looked at, so no onset is given. A clear window, in which it stays under 1 just above the plasmon, is looked for only where the plasmon lies under 5 eV.", "The absorption of a small sphere of it in water has no strong, clear peak between 0.5 and 5 eV, but rises to 48 μm² per μm³ by 5 eV. The sphere's plasmon needs ε₁ near −3.5 and a small ε₂."]}, "run_times": {"this_property": ["r²SCAN single point with independent-particle optics (29 atoms, 5×5×5 k-mesh, 207 empty bands): 27 min on 16 vCPUs (AMD EPYC)."]}}